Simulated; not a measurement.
{"title": "Cl• breaking the Si–Si chain bond of (*Si)(*SiF)SiF₂, on Si(110), with one F on each top Si atom (after 1 F₂)", "sort": "a radical's attack on a chain bond", "process": "chemical etching, by neutral molecules or atoms in a vacuum, with no ions, light or solvent", "equation": "(*Si)(*SiF)SiF₂ + Cl(g) → (*Si)SiClF₂ + *SiF•", "notation": "A star marks an atom that is bound to the rest of the solid, a dot a dangling bond, and (g) one molecule or atom in the gas.", "surface": "Si(110), with one F on each top Si atom. It was made from the H-ended face, with F in place of each H. The surface had already been through (*Si)(*SiF)₂SiF + F₂(g) → (*Si)(*SiF)SiF₂ + *SiF₂. Each earlier step gave the lowest such product that a search found, whatever its barrier.", "molecules": ["Cl, chlorine atom"], "series": [{"series": "A radical breaks one of a surface atom's bonds (the surface: Si(110), with one F on each top Si atom; the site: 1; the bond: to *SiF (a chain bond); the atom's end groups: F₂; the atom's bonds to the solid: 2; the atom that the radical attacks: the reacting one; the earlier steps: 1 × F₂)", "what_changes": "the etchant", "here": "Cl"}, {"series": "A radical breaks one of a surface atom's bonds (the etchant: Cl; the atom's end groups: F₂; the atom's bonds to the solid: 2; the atom that the radical attacks: the reacting one; the earlier steps: 1 × F₂; the kind of bond: one to the solid)", "what_changes": "the surface and its site", "here": "Si(110), with one F on each top Si atom; site 1; (*Si)(*SiF)SiF₂; bond to *SiF (a chain bond)"}, {"series": "A radical breaks one of a surface atom's bonds (the etchant: Cl; the surface: Si(110), with one F on each top Si atom; the site: 1; the atom's end groups at first: F; the atom that the radical attacks: the reacting one; the kind of bond: one to the solid; the earlier steps' gas: F₂)", "what_changes": "the number of earlier steps on that atom", "here": "1, (*Si)(*SiF)SiF₂, bond to *SiF (a chain bond)"}], "method": {"slab": "The slab was cut from the bulk crystal, with 5 atomic layers and an H-capped back. The lowest layer and its H are held. For this record DFT relaxed all but the 24 held atoms of the slab's 86 (Si₆₀H₁₂F₁₄), in a periodic cell of 11.53 by 10.87 Å at 90° (1.25 nm²) that is 25 Å high.", "dft": "Plane-wave PAW DFT, with a cutoff of 570 eV (around which the plane waves fade out), a 2×2 mesh of k-points shifted from Γ by 0.5 and 0.5 of a step, Gaussian smearing of 0.01 eV and a dipole correction. Each gas is one molecule in a box, at the same cutoff. Structures were converged on r²SCAN+rVV10's own forces, to 0.03 eV/Å unless a doubt says otherwise, by our optimiser, in which a learned potential only chooses the next point. Each energy is then a single point with a search for lower electronic states, magnetic ones included. The values in HSE06-D3(BJ), rev-vdW-DF2 and RPBE are such single points on r²SCAN+rVV10's structures, and not those methods' own minima or saddles. RPBE has no dispersion term, so can put a state that dispersion binds, as it does a large adsorbed molecule, far too high.", "search": "Paths were searched with the potential PET-MAD (PET-MAD-S 1.6, learned from r²SCAN without spin), with D3(BJ) added. From 1 choice of reacting atoms it relaxed 80 poses with the bonds half made, tried to climb from 2 of them to saddles, and drove the bonds from 26 other starts, and found 0 paths. One of the lowest paths was then tried in DFT. A path, or another reaction altogether, may exist. Beside those counts, a second search from 22 new starts, with another learned potential, offered DFT one further path. Paths that begin after some other reaction were refused. That was so for 19 of the first search's tries, so another reaction may come first. Products with no other broken bond were also sought from every side of the bond. In a further try DFT led the etchant to the bond along 5 open lines, which PET-MAD had helped to choose. On a line, one of the etchant's atoms was held near points 0.2 Å apart while the rest relaxed roughly, and was then let go. Saddles were sought freely from the humps of any line that ended as asked. Of 5 starts, 1 gave the step's new bonds with no other change, and 4 took the etchant to another atom or bond. That gave no whole path that could be used.", "zero_point_terms": "They are harmonic, from the vibrations of 9 atoms at and around the reacting bonds, with all the others held.", "warnings": "The optimiser's points go through the program's interface for dynamics, which can warn of a trajectory's energy whenever the search jumps to an unrelated structure. A real change of electronic state at a given structure shows against its single point, and is then listed as a doubt."}, "known_errors": ["For five abstractions of H from silanes and germane by H or Br atoms in the gas, whose measured activation energies are 0.03 to 0.22 eV, r²SCAN+rVV10 and HSE06-D3(BJ) gave no barrier, and CCSD(T) on r²SCAN+rVV10's paths was 67% too low, so all missed our mark. The highest step of one atom's removal didn't predict the measured activation energies of eight whole etches of Si and SiO₂, and missed our mark. Three of those, all by halogens or their atoms, had a stage for which no path to a stable product was found, and the other five were off by 0.8 eV on average (about 80%).", "In a random 44 steps with a whole barrier, a harder search from another seed moved that by a mean 0.04 eV (3%), and lowered no highest saddle by over 0.05 eV, but in two it found only a barrier 0.3 or 0.5 eV (5 or 48%) higher. Of eight with a partial or stray path, it lowered one by 1.05 eV (75% of those barriers' mean). Of 11 with no barrier, it gave a saddle in one. ", "Energies are electronic ones, extrapolated to no smearing, with no zero-point, thermal or entropy terms and no spin–orbit coupling. They hold for this slab and coverage, and the slab's size wasn't varied for this case.", "A surface that earlier steps prepared may not be in its lowest form. ", "So the lack of a path doesn't show that this step is hard.", "An earlier step can leave the site far uphill, by up to 4 eV on diamond and SiC and about 1 eV on H-ended (110) faces of Si and Ge. The next step can relieve that strain, which may then be half or more of its reaction energy."], "doubts": ["Semilocal DFT spreads an unpaired electron too widely, which usually lowers a radical's barriers, and can remove them.", "Spin–orbit coupling is left out. It lowers a free halogen atom more than a bound one, so energies from the gas are too low, slightly for Cl and most for I.", "Some of these results are doubtful; see the notes after them."], "reacting_bonds": {"mechanism_searched": "The radical binds to the reacting Si atom, and the bond parts. An attack on the bond's other atom is another step.", "where_the_product's_search_began": "directly", "bonds_to_form": ["Si49–Cl87"], "bonds_to_break": ["Si49–Si56"]}, "outcome": "No path for this step was found, so the barrier is unknown. The search ended thus: “The etchant had already reacted where the path began.” The product is the lowest that a separate search with the potential found, relaxed by DFT.", "values": [{"quantity": "barrier", "definition": "No path was found.", "eV": null}, {"quantity": "reaction energy", "definition": "The energy of the surface after the step less that of the reactants apart. It's negative where the step releases energy.", "eV": {"r²SCAN+rVV10": -1.88, "HSE06-D3(BJ)": -1.79, "rev-vdW-DF2": -1.76, "RPBE": -1.11}, "agreement": "The slab's 3 methods with dispersion agree on the sign, and span 0.12 eV, or 6% of r²SCAN+rVV10's value. RPBE, without dispersion, has the same sign as r²SCAN+rVV10.", "zero_point_term_to_add_eV": {"r²SCAN+rVV10": 0.04}}], "states": {"about": "All of these are r²SCAN+rVV10's, unless a key names another method. An atom's number is its place in the cell, and a bonded neighbour is any atom within about 1.3 times the sum of the covalent radii, which at a saddle can be a mere contact. Energies count from the surface before the step, with any arriving gas far away. Bader's charges are left out where their basins were doubtful, and on a slab with covalent bonds between like atoms, where their signs can mislead. Löwdin's are on another scale, and are too positive by the electrons that their orbitals miss, as their mean shows. Atoms' moments are Hirshfeld's. A slab's gap and edges are those of the whole thin slab at its k-points, surface states and underside included, so they aren't the material's own. Those points omit Γ, so they can overstate even the slab's gap, and serve only to compare states. The dipole is the whole cell's, and is positive where its positive end is on top.", "in_order": [{"state": "the surface before the step", "is": "a minimum", "lengths_Å": {"Si49–Si56": 2.36}, "bonded_neighbours_Å": {"Si49": "F73 1.59, F85 1.60, Si46 2.34, Si56 2.36", "Si56": "F80 1.60, Si53 2.36, Si49 2.36, Si38 2.36"}, "loewdin_charges_e": {"Si49": 1.18, "Si56": 0.64, "mean of all atoms": 0.05}, "gap_eV": {"r²SCAN+rVV10": 2.01, "HSE06-D3(BJ)": 2.44}, "band_edges_from_the_vacuum_eV": {"r²SCAN+rVV10": {"highest_filled": -7.05, "lowest_empty": -5.04}, "HSE06-D3(BJ)": {"highest_filled": -7.43, "lowest_empty": -4.98}}, "dipole_e_Å": -1.23}, {"state": "the arriving gas", "is": "an atom of Cl", "bonded_neighbours_Å": {"Cl87": "none"}, "loewdin_charges_e": {"Cl87": 0.01, "mean of all atoms": 0.01}, "moments_muB": {"molecule": 1.0, "Cl87": 1.0}}, {"state": "the surface after the step", "is": "a minimum", "energy_eV": -1.88, "lengths_Å": {"Si49–Cl87": 2.03, "Si49–Si56": 3.41}, "bonded_neighbours_Å": {"Si49": "F85 1.59, F73 1.60, Cl87 2.03, Si46 2.41", "Si56": "F80 1.60, Si38 2.32, Si53 2.32", "Cl87": "Si49 2.03"}, "loewdin_charges_e": {"Si49": 1.37, "Si56": 0.63, "Cl87": -0.12, "mean of all atoms": 0.05}, "moments_muB": {"cell": 1.0, "Si56": 0.46}, "gap_eV": {"r²SCAN+rVV10": 1.01, "HSE06-D3(BJ)": 1.37}, "band_edges_from_the_vacuum_eV": {"r²SCAN+rVV10": {"highest_filled": -6.03, "lowest_empty": -5.02}, "HSE06-D3(BJ)": {"highest_filled": -6.34, "lowest_empty": -4.98}}, "dipole_e_Å": -1.13}]}, "structures": {"about": "Positions in Å of the reacting groups and the atoms that hold them, with the vacuum along +z. The minima and saddles are r²SCAN+rVV10's. The slab is periodic in its plane, so two bonded atoms may be printed a cell apart.", "the surface before the step": "Si38 3.88 6.76 12.98; Si46 5.72 2.65 12.91; Si49 5.39 3.62 15.02; Si53 1.92 4.10 14.89; Si56 3.88 5.43 14.93; F73 4.53 2.55 15.84; F80 3.88 6.40 16.20; F85 6.78 3.54 15.80", "the surface after the step": "Si38 3.84 6.82 12.89; Si46 5.72 2.67 13.16; Si49 5.85 2.95 15.55; Si53 1.85 4.08 14.83; Si56 3.70 5.48 14.77; F73 5.70 1.39 15.86; F80 3.78 6.46 16.03; F85 7.34 3.18 16.04; Cl87 4.67 3.74 17.01"}, "notes_on_the_results": {"doubts": ["One of the potential's lowest adsorbed complexes reacted as DFT relaxed it, by this step or another, so there may be a way with no barrier."]}, "run_times": ["r²SCAN+rVV10 relaxation, with the learned potential PET-MAD choosing the steps, 12 runs (84 to 87 atoms): 48 to 2,230 s each on 16 vCPUs (AMD EPYC, Intel Xeon).", "r²SCAN+rVV10 single point, with a search for lower electronic states, 12 runs (84 to 87 atoms): 56 to 354 s each on 16 vCPUs (AMD EPYC, Intel Xeon).", "search for the lowest product with the learned potential PET-MAD and D3(BJ), 3 runs (86 to 87 atoms): 160 to 253 s each on 16 vCPUs (AMD EPYC, Intel Xeon).", "r²SCAN+rVV10 relaxation of a molecule in the DFT code, with the learned potential PET-MAD choosing the steps, 2 runs (1 to 2 atoms): 16 to 77 s each on 8 vCPUs (AMD EPYC).", "r²SCAN+rVV10 single point of a molecule in the DFT code, with a search for lower electronic states, 2 runs (1 to 2 atoms): 18 to 131 s each on 8 vCPUs (AMD EPYC).", "relaxations with the learned potential PET-MAD and D3(BJ) (86 atoms): 131 s on 8 vCPUs (Intel Xeon).", "search for the step's paths with the learned potential PET-MAD and D3(BJ), 2 runs (87 atoms): 643 to 2,665 s each on 16 vCPUs (AMD EPYC, Intel Xeon).", "starts for a second search with the learned potential PET-MAD and D3(BJ), 2 runs (87 atoms): 118 to 155 s each on 8 vCPUs (AMD EPYC, Intel Xeon).", "searches for saddles and their ends with a learned potential, and not DFT, 2 runs (87 atoms): 37 to 48 s each on one shared H100.", "single points on a second search's paths with the learned potential PET-MAD and D3(BJ) (87 atoms): 31 s on 4 vCPUs (AMD EPYC).", "r²SCAN+rVV10 search for saddles and their ends in the DFT code, with the learned potential PET-MAD choosing the steps, 2 runs (87 atoms): 2,416 to 4,307 s each on 16 vCPUs (AMD EPYC, Intel Xeon).", "rev-vdW-DF2 single point of a molecule in the DFT code, with a search for lower electronic states (1 atoms): 84 s on 8 vCPUs (AMD EPYC).", "RPBE single point of a molecule in the DFT code, with a search for lower electronic states (1 atoms): 26 s on 8 vCPUs (AMD EPYC).", "HSE06-D3(BJ) single point of a molecule in the DFT code, with a search for lower electronic states (1 atoms): 34 s on 8 vCPUs (AMD EPYC).", "rev-vdW-DF2 single point, with a search for lower electronic states, 3 runs (86 to 87 atoms): 74 to 217 s each on 16 vCPUs (AMD EPYC, Intel Xeon).", "RPBE single point, with a search for lower electronic states, 3 runs (86 to 87 atoms): 76 to 97 s each on 16 vCPUs (Intel Xeon).", "HSE06-D3(BJ) single point, with a search for lower electronic states, 3 runs (86 to 87 atoms): 16 to 17 s each on one H100.", "r²SCAN+rVV10 force constants by finite differences in the DFT code, 4 runs (86 to 87 atoms): 282 to 1,205 s each on 16 vCPUs (AMD EPYC, Intel Xeon).", "r²SCAN+rVV10 force constants by finite differences in the DFT code (1 atoms): 99 s on 8 vCPUs (AMD EPYC).", "search for open lines to the bond with the learned potential PET-MAD and D3(BJ) (87 atoms): 634 s on 16 vCPUs (AMD EPYC).", "r²SCAN+rVV10 search for a direct attack in the DFT code, with the learned potential PET-MAD choosing the steps, 5 runs (87 atoms): 1,825 to 7,924 s each on 16 vCPUs (AMD EPYC, Intel Xeon).", "search for an intact product with the learned potential PET-MAD and D3(BJ) (87 atoms): 435 s on 16 vCPUs (AMD EPYC)."]}